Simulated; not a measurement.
{"formula": "RaWF6", "space_group": "C2/m", "property": "relaxed structure and formation energy", "method": {"name": "r²SCAN+U (U = 3 eV on W)", "program": "dft", "known_error": "On oxides and halides with a U in our tests, it missed measured formation enthalpies by 0.03 eV per atom and volumes by 1% on average."}, "notes": ["A learned potential took the relaxation's first steps, and DFT finished it. No distortion of lower symmetry was looked for, except any that an order of spins or orbitals brings, so the crystal may be unstable against one.", "The values with spin–orbit coupling rest on a further run, with no atom moved and the spins started along c. All the others leave it out.", "The hull is built from a list of measured and predicted phases of these elements, in the same method. Most of those were relaxed by a learned potential and then loosely by DFT, which in a few left the potential's cell as it was.", "The energies of the metals with a U, and of O₂, F₂ and Cl₂, each have a shift that is fitted to measured formation enthalpies.", "In our tests on fluorides of Cr and Co, the method favoured the metal's higher valence by about 0.2 eV per metal atom, which bears on the energy above the hull.", "A label such as F1 counts that element's sites, in the structure's order.", "The formation energy is relative to bcc Ra, W's fitted energy and F₂'s fitted energy.", "Rough estimates, from structures that learned potentials relaxed, put some other structures of this formula higher, and DFT didn't calculate them.", "Nearly all the compounds of Ra from which the hull is built are copies of like elements' compounds, so a missing competing phase is likelier than usual.", "Radium has no stable isotope, so this crystal is radioactive.", "The formation energy isn't corrected for spin–orbit coupling.", "The gap in r²SCAN+U may be too narrow, but a U on Mo or W can also open a gap in a crystal that is really a metal.", "The magnetic orders were compared without spin–orbit coupling, which is strong on W, and can change which is lowest.", "r²SCAN+U can choose the wrong magnetic order, or give one to a crystal that really has none.", "With a U, an order of the d orbitals can distort a crystal far more than it really does."], "caution": "Some of these results are doubtful; see the notes after them.", "values": {"formation_energy_eV_per_atom": -3.321, "energy_above_hull_meV_per_atom": 0, "band_gap_eV": 2.44, "gap_is_direct": false, "least_direct_gap_eV": 2.48, "density_g_per_cm3": 6.83, "volume_Å3_per_atom": 15.93, "magnetic_order": "ferromagnetic", "kind_of_order_is_decided_in_this_method": false, "net_moment_μB_per_formula_unit": 2.0, "band_gap_with_spin_orbit_eV": 2.44, "dimensions_of_bonding": 3, "is_polar": false, "nearest_neighbours_Å": {"W–F": 1.95, "Ra–F": 2.81}, "neighbours": {"Ra": "12 F at 2.81 to 3.03 Å", "W": "6 F (4 at 1.95 and 2 at 2.03 Å) [WF₆ octahedron, angles 83 to 97°]", "F1": "1 W at 2.03 Å and 2 Ra at 2.81 and 2.88 Å", "F2": "1 W at 1.95 Å and 2 Ra at 2.89 and 3.03 Å"}, "shortest_distances_of_other_pairs_Å": {"Ra–W": 3.81}, "lowest_mixture_of_other_formulas": [{"formula": "Ra2WF8", "space_group": "C2/m", "share_of_atoms": 0.688, "formation_energy_eV_per_atom": -3.488, "structure_is_by_analogy": true}, {"formula": "WF3", "space_group": "R-3c", "share_of_atoms": 0.167, "formation_energy_eV_per_atom": -2.493, "structure_is_from": "our own calculations"}, {"formula": "WF6", "space_group": "Pnma", "share_of_atoms": 0.146, "formation_energy_eV_per_atom": -2.807, "structure_is_from": "the Materials Project"}], "energy_above_that_mixture_meV_per_atom": -98}, "structure": {"cell": {"a": 6.851, "b": 7.748, "c": 4.894, "beta": 101.12}, "sites": [["Ra", "2a", 0, 0, 0], ["W", "2d", 0, 0.5, 0.5], ["F", "4i", 0.2164, 0, 0.5663], ["F", "8j", 0.1045, 0.3256, 0.7786]], "relaxed_in": "r²SCAN+U (U = 3 eV on W)", "before_relaxation": {"source": "a guess, made by putting other elements into another crystal's structure, with its cell estimated from like compounds, by learned potentials and a fit to DFT's volumes", "space_group": "R-3m", "cell": {"a": 7.559, "c": 7.54}, "sites": [["Ra", "3a", 0, 0, 0], ["W", "3b", 0, 0, 0.5], ["F", "18h", 0.1166, 0.8834, 0.6667]]}}, "notes_on_the_results": {"notes": ["Another state ties with parallel spins, which are shown by convention.", "The lowest orders that were compared lie within 1 meV per magnetic atom of each other, so in this method the crystal would order only below about 10 K, if at all, unless other pairs of spins couple more strongly.", "The crystal's relaxation began in space group R-3m with 8 atoms in the primitive cell, and didn't keep that symmetry.", "Through its 12 F, Ra shares faces with 2 W, edges with 6 Ra, and corners with 6 W. Through its 6 F, W shares faces with 2 Ra, and corners with 6 Ra.", "The magnetic order is undecided, since the lowest states are too close to rank with confidence.", "Occupations of the d shells' natural orbitals, out of 1 for each spin, with U = 3 eV on W: W, majority 0.98 × 2, 0.29, 0.26, 0.20 and minority 0.26, 0.25, 0.17, 0.13 × 2.", "The electrons with a U may settle in several states, and this is the lowest that a search found in this cell. The orbitals with a U have less symmetry than the starting structure, and the atoms were free to follow.", "The band gap is indirect, from a point near k = (0.3, 0.05, 0.09) to the zone-boundary point k = (0.5, 0.5, −0.5). Both edges of the gap belong to the majority spin. The least direct gap within one spin lies at a point near k = (0, 0.49, 0.5). Here k is in the reciprocal axes of the conventional cell."]}, "run_times": {"relaxation_and_ground_state": ["The learned potential PET-MAD, first guess at the structure, which DFT may not use (8 atoms): 17 s on 4 vCPUs (Intel Xeon).", "r²SCAN+U single point, 18 runs: from 4 s (8 atoms, 48 k-points, light settings) to 92 s (8 atoms, 108 k-points, spin-polarised) on 4 vCPUs, summing to 5.7 min.", "r²SCAN+U single point (16 atoms, 162 k-points, spin-polarised): 30 s on 16 vCPUs (Intel Xeon).", "r²SCAN+U search for the lowest filling of the orbitals, 3 runs (8 atoms, 3×3×3 k-mesh, spin-polarised, light settings): 11 to 95 s each on 4 vCPUs, summing to 2.1 min.", "r²SCAN+U relaxation (8 atoms, 108 k-points, spin-polarised, 12 steps): 2.1 min on 4 vCPUs (AMD EPYC).", "r²SCAN+U relaxation, 3 runs (8 atoms, spin-polarised): from 41 s (75 k-points, 6 steps) to 61 s (75 k-points, 10 steps) on 16 vCPUs (Intel Xeon), summing to 2.5 min.", "r²SCAN+U single point with band energies, 2 runs (8 atoms, 324 k-points, spin-polarised): 20 s (bands at 65 k-points) and 21 s (bands at 147 k-points) on 16 vCPUs.", "r²SCAN+U single point with band energies (8 atoms, 48 k-points, bands at 18 k-points, spin-polarised): 12 s on 4 vCPUs (AMD EPYC).", "r²SCAN+U+SOC single point with band energies (8 atoms, 48 k-points, bands at 18 k-points): 57 s on 4 vCPUs (AMD EPYC).", "Together these used 1.7 vCPU-hours."]}}